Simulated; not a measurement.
{"formula": "U4Tc7Ge6", "space_group": "Im-3m", "property": "surface energy and work function", "of": {"face": "(1 1 1)", "terminations": ["3 Ge, with U4Tc6 at 0.29 Å beneath it as cut", "Tc, with 3 Ge at 0.91 Å beneath it as cut"]}, "method": {"name": "r²SCAN on a slab", "program": "dft", "known_error": "In our r²SCAN tests on four faces of Fe and Ni, work functions were 0.25 to 1.0 eV too low, and Fe's mean surface energy matched measurement; other magnets' are untested."}, "notes": ["The slab was started in the crystal's magnetic order, and no other was tried at the face.", "Its f electrons can settle in other orbitals than the crystal's, which isn't checked directly. In our tests that moved a metal's surface energy by about 0.1 J/m², and made an oxide's far too high.", "The surface stress is rough: in our test on one face of a metal, it went from 0.8 to 1.9 N/m with the mesh and the thickness.", "The moments are sizes, for each element's outermost atoms, however deep those lie. Each is within a sphere whose radius is about 0.4 of its atom's shortest bond, so a change in that bond at the face changes the value by that alone.", "The cut breaks 12.5 Tc–Ge (2.58 to 2.61 Å), 10.0 U–Ge (2.98 Å), 10.0 U–Tc (2.94 Å) and 5.0 Tc–Tc (2.94 Å) bonds per nm², for the two new faces together.", "The slab's two sides differ, so its energy and stress are their means, and any pair of numbers is in the order of the terminations.", "The slab is bare and stoichiometric. A learned potential (PET-OMat) chose its cut and starting positions, from which r²SCAN relaxed it, with its middle held. A reconstruction may have been missed, and no other thickness was tried.", "The values leave out spin–orbit coupling.", "The remaining notes are on the crystal's structure and ground state.", "A partly filled 5f shell has several states in r²SCAN, and a calculation can end in one that is up to 0.1 eV per atom above the lowest, with another gap and another ranking of the magnetic orders. In our tests, r²SCAN's volumes for metals with moments on uranium ran from 4% too small to 7% too large.", "DFT can miss strong correlation in the 5f bands of uranium, so the real states at the Fermi level may be quite different.", "r²SCAN can give a metal moments that are too large, or that the real one lacks, and can choose the wrong order."], "caution": "The crystal's structure or ground state is in some doubt; see the notes after the results.", "values": {"mean_surface_energy_J_per_m2": 1.8, "work_function_eV": [3.99, 3.95], "mean_tensile_surface_stress_averaged_over_directions_N_per_m": 1.2, "outer_atoms_move_out_from_slab_middle_A": [{"Ge": 0.16}, {"Tc": -0.52}], "moment_within_spheres_of_topmost_atoms_μB": [{"U": 1.89, "Tc": 0.43}, {"U": 1.86, "Tc": 1.24}], "their_moment_within_spheres_in_the_crystal_μB": [{"U": 1.18, "Tc": 0.34}, {"U": 1.18, "Tc": 0.4}]}, "structure": {"cell": {"a": 8.32}, "sites": [["U", "8c", 0.25, 0.25, 0.25], ["Tc", "2a", 0, 0, 0], ["Tc", "12d", 0.25, 0, 0.5], ["Ge", "12e", 0.3097, 0, 0]], "relaxed_in": "r²SCAN", "starting_structure": "a calculated one from the Materials Project", "slab": {"atoms": 85, "thickness_A": 12.0, "surface_cell": {"a": 11.77, "b": 11.77, "gamma": 60.0}}}, "ground_state": {"method": "r²SCAN", "program": "dft", "energy_above_hull_meV_per_atom": 0, "magnetic_order": "ferromagnetic"}, "notes_on_the_results": {"notes": ["The remaining notes are on the crystal's structure and ground state.", "The ground state's moments on uranium are the spins alone, without the orbital moments that spin–orbit coupling brings. The real moments on uranium, and their order, may be quite different, and in many such metals they vanish.", "Spin–orbit coupling takes the ground state's density of states at the Fermi level from 0.50 to 0.66 per eV per atom. So large a change may come from a sharp peak, and is then unreliable.", "Spin–orbit coupling takes the ground state's largest spin moment from 1.17 to 0.79 μB."]}, "run_times": {"this_property": ["The learned potential PET-OMat, first guess at the structure, which DFT may not use (17 atoms): 12 s on 4 vCPUs (Intel Xeon).", "The learned potential PET-OMat, screening and relaxations of candidate slabs, 3 runs (at most 96 atoms): from 35 s (1 face) to 1.9 min (6 faces) on 16 vCPUs, summing to 3.3 min.", "r²SCAN relaxation in a fixed cell, 6 runs (spin-polarised, cell with vacuum): from 2.6 min (34 atoms, 25 k-points, 7 steps) to 26 min (68 atoms, 15 k-points, 18 steps) on 16 vCPUs (AMD EPYC), summing to 58 min.", "r²SCAN single point, 10 runs (spin-polarised): from 97 s (34 atoms, 64 k-points, cell with vacuum) to 15 min (34 atoms, 384 k-points) on 16 vCPUs (AMD EPYC), summing to 66 min.", "Together these used 34 vCPU-hours.", "These runs were for 6 cuts of its faces together."]}}